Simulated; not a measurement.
{"formula": "BaB12H12", "space_group": "P31c", "property": "surface energy and band edges", "of": {"face": "(1 1 -2 0)", "terminations": ["half a plane of H, with half a plane of H at 0.91 Å, half a plane of H at 1.04 Å, B at 1.15 Å, BH at 1.66 Å, B at 1.77 Å, half a plane of H at 1.88 Å and B at 2.10 Å beneath it as cut", "half a plane of H, with half a plane of H at 0.88 Å, half a plane of H at 1.06 Å, B at 1.14 Å, H at 1.58 Å, B at 1.66 Å, B at 1.76 Å, half a plane of H at 1.88 Å and B at 2.08 Å beneath it as cut"]}, "method": {"name": "r²SCAN on a slab, with HSE06 for the band edges that are marked so", "program": "dft", "known_error": "In our tests on ten faces, ionisation energies were on average 0.4 eV off in HSE06 and 0.8 in r²SCAN, and up to 1.1 and 1.7 too low (MgO), and seven faces' affinities 0.3 and 0.4 eV off on average, and up to 0.9 and 1.2; the surface energy is untested."}, "notes": ["The band edges are the crystal's own, and leave out the face's states in the gap, which either side may hold.", "The cut isn't flat, but goes round some atoms.", "The cut breaks 8.1 Ba–H (2.72 to 2.96 Å) bonds per nm², for the two new faces together.", "The slab's two sides differ, so its energy and stress are their means, and any pair of numbers is in the order of the terminations.", "The slab is bare and stoichiometric. A learned potential (PET-OMat) chose its cut and starting positions, from which r²SCAN relaxed it, with its middle held. A reconstruction may have been missed.", "The remaining notes are on the crystal's structure and ground state.", "The gap in r²SCAN is typically 20 to 30% too narrow, by our tests."], "caution": "Some of these results are doubtful; see the notes after them.", "values": {"mean_surface_energy_J_per_m2": 0.17, "ionisation_energy_eV": [7.95, 7.94], "electron_affinity_eV": [1.7, 1.68], "ionisation_energy_hse06_eV": [8.44, 8.42], "electron_affinity_hse06_eV": [1.48, 1.46], "filled_surface_states_above_valence_top_eV": 0.34, "empty_surface_states_below_conduction_bottom_eV": 0.3, "mean_tensile_surface_stress_averaged_over_directions_N_per_m": 0.0, "outer_atoms_move_out_from_slab_middle_A": [{"H": 0.01}, {"H": -0.02}]}, "structure": {"cell": {"a": 7.292, "c": 11.776}, "sites": [["Ba", "2b", "1/3", "2/3", -0.0003], ["B", "6c", 0.0848, 0.4711, 0.3477], ["B", "6c", 0.1365, 0.7194, 0.4023], ["B", "6c", 0.1797, 0.5448, 0.4887], ["B", "6c", 0.2121, 0.6998, 0.2613], ["H", "6c", 0.0016, 0.7596, 0.9223], ["H", "6c", 0.0739, 0.4586, 0.5706], ["H", "6c", 0.0902, 0.4223, 0.8249], ["H", "6c", 0.1243, 0.7243, 0.1816]], "relaxed_in": "r²SCAN", "starting_structure": "a calculated one from the Materials Project", "slab": {"atoms": 250, "thickness_A": 18.2, "surface_cell": {"a": 11.78, "b": 12.63, "gamma": 90.0}}}, "ground_state": {"method": "r²SCAN", "program": "dft", "energy_above_hull_meV_per_atom": 0, "magnetic_order": "none"}, "notes_on_the_results": {"notes": ["The gap is wider than any in our tests, so the band edges may be off by more than in those."]}, "run_times": {"this_property": ["The learned potential PET-OMat, first guess at the structure, which DFT may not use (50 atoms): 12 s on 4 vCPUs (AMD EPYC).", "The learned potential PET-OMat, screening and relaxations of candidate slabs, 7 runs: from 10 s (at most 128 atoms) to 7.2 min (at most 200 atoms, 9 faces) on 16 vCPUs (AMD EPYC), summing to 25 min.", "r²SCAN relaxation in a fixed cell, 4 runs (cell with vacuum): from 32 s (100 atoms, 6 k-points, 5 steps) to 2.0 min (250 atoms, 4 k-points, 5 steps) on 16 vCPUs (AMD EPYC), summing to 4.4 min.", "r²SCAN single point, 13 runs: from 18 s (100 atoms, 4 k-points, cell with vacuum) to 11 min (250 atoms, 32 k-points, cell with vacuum) on 16 vCPUs (AMD EPYC), summing to 21 min.", "r²SCAN single point, 4 runs (50 atoms): from 19 s (3×3×3 k-mesh) to 39 s (36 k-points) on 4 vCPUs (AMD EPYC), summing to 2.2 min.", "r²SCAN single point with band energies, 2 runs (cell with vacuum): 88 s (150 atoms, 6 k-points, bands at 17 k-points) and 3.3 min (250 atoms, 4 k-points, bands at 12 k-points) on 16 vCPUs (AMD EPYC).", "r²SCAN single point with band energies, 2 runs (50 atoms, bands at 1 k-point): 16 s (12 k-points) and 19 s (18 k-points) on 4 vCPUs (AMD EPYC).", "HSE06 single point with band energies (50 atoms, 12 k-points, bands at 3 k-points): 38 s on 16 vCPUs (AMD EPYC).", "HSE06 single point, 2 runs (cell with vacuum): 83 s (100 atoms, 4 k-points) and 2.3 min (150 atoms, 2 k-points) on 16 vCPUs (AMD EPYC).", "Together these used 16 vCPU-hours.", "These runs were for 4 cuts of its faces together."]}}